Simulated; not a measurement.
{"formula": "Y2Sc2Sn2N", "space_group": "I4/mmm", "property": "Mössbauer parameters", "of": {"nucleus": "119Sn"}, "method": {"name": "r²SCAN", "program": "dft", "known_error": "In our tests its isomer shifts missed 27 measured ones by 0.12 mm/s on average, and its splittings were typically a quarter off, and too large for tin(II)."}, "notes": ["The parameters are for atoms at rest. Velocities are for the γ ray of 23.87 keV. The splitting has the sign of eQVzz, for the excited level's tabulated quadrupole moment Q of −132 mb (Stone, IAEA, INDC(NDS)-0833, 2021).", "The hyperfine field rests on the calculated magnetic order, leaves out its orbital and dipolar parts, and isn't given as a value. At Sb in Pd₂MnSb it was 15% too large (Phys. Rev. C 13, OSTI 7362589).", "The isomer shift is against CaSnO₃ or SnO₂, from the density at the nucleus by a straight line that is fitted to the measured shifts of 27 sites. How well it ranks similar crystals hasn't been tested.", "Spin–orbit coupling is left out, which can move the gradients at and beside Sn. In our tests it moved some heavy elements' by next to nothing, and Bi's in Bi₂Se₃ by over half.", "The gradients are those of the magnetic state, whose order, uneven filling of the orbitals or slight distortion can give a site a gradient or an asymmetry that the structure's symmetry forbids."], "caution": "The crystal's structure or ground state is in some doubt; see the notes after the results.", "structure": {"cell": {"a": 4.433, "c": 15.873}, "sites": [["Y", "4e", 0, 0, 0.1608], ["Sc", "4c", 0, 0.5, 0], ["Sn", "4e", 0, 0, 0.3635], ["N", "2a", 0, 0, 0]], "relaxed_in": "r²SCAN", "starting_structure": "a calculated one from the Alexandria database"}, "values": {"sites": {"Sn": {"isomer_shift_mm_per_s": 1.74, "quadrupole_splitting_mm_per_s": 0.03, "Vzz_1e21_V_per_m2": -0.34, "asymmetry": 0, "Vzz_axis": "along c (towards a neighbouring Y)", "contact_hyperfine_field_T": null}}}, "ground_state": {"method": "r²SCAN", "program": "dft", "energy_above_hull_meV_per_atom": 0, "magnetic_order": "ferromagnetic"}, "notes_on_the_results": {"notes": ["At Sn the calculation gives a contact hyperfine field of −9.8 T, counted as positive along the crystal's net spin moment.", "By Löwdin's projections, Sn's valence shell holds 1.37 s and 3.44 p electrons, of which the p orbital along the axis of Vzz holds 1.18 electrons, and the two across it 1.13 each on average. These counts move charge from anions to cations, so they compare only between sites with like neighbours, and to about 0.03 electron. In our tests an imbalance of under 0.2 electron followed the gradient poorly. In a few test crystals an s electron was worth about +3.6 mm/s of shift, and a p electron −0.4.", "The remaining notes are on the crystal's structure and ground state.", "DFT often gives a metal weak moments that the real one lacks, so this one's may not be real."]}, "run_times": {"this_property": ["r²SCAN single point with electric field gradients, 2 runs (7 atoms, spin-polarised): 22 s (1,200 k-points) and 48 s (2,700 k-points) on 16 vCPUs (AMD EPYC).", "r²SCAN single point (7 atoms, 576 k-points, spin-polarised): 61 s on 4 vCPUs (AMD EPYC).", "Together these used 23 vCPU-minutes."]}}